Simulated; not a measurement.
{"formula": "C22H16Cl4CuS18", "space_group": "P-1", "property": "Bader charges", "method": {"name": "r²SCAN+rVV10, with Bader's analysis of the density", "program": "our DFT code", "known_error": "In our tests on over 100 crystals, our DFT code's and VASP's mean charges of an element differed by 0.01 e in the median, and by about 0.3 e at most, in perchlorates, where our DFT code's match a calculation with all the electrons."}, "notes": ["Sites are numbered by element in the order of the structure's list, and are given only where an element's atoms differ by 0.05 e or more.", "A Bader charge is not an oxidation state: in a salt it's usually smaller, and in an alloy it also counts how the atoms share the space.", "Our own script averages the atoms' charges, and gives any maximum of the density on a bond between two like atoms of a non-metal or metalloid to those atoms.", "The remaining notes are on the crystal's structure and ground state.", "r²SCAN binds monovalent Cu in halides too weakly against divalent Cu and the metal, by 0.3 to 0.5 eV for each Cu atom in our tests against measurement. So it makes the real CuCl, CuBr and CuI unstable, and halides with less Cu too stable.", "Without a U, the gap in r²SCAN+rVV10 of a compound with moments on an open d shell can be several times too narrow.", "r²SCAN+rVV10 can choose the wrong magnetic order, or give one to a crystal that really has none."], "caution": "The crystal's structure or ground state is in some doubt; see the notes after the results.", "structure": {"cell": {"a": 7.72, "b": 9.305, "c": 13.94, "alpha": 71.65, "beta": 84.93, "gamma": 69.81}, "sites": [["Cu", "1a", 0, 0, 0], ["C", "2i", 0.0095, 0.9983, 0.362], ["C", "2i", 0.0421, 0.4676, 0.1258], ["C", "2i", 0.1395, 0.8789, 0.4322], ["C", "2i", 0.141, 0.7421, 0.7812], ["C", "2i", 0.2691, 0.8195, 0.7574], ["C", "2i", 0.3303, 0.6211, 0.5678], ["C", "2i", 0.3439, 0.2189, 0.775], ["C", "2i", 0.3723, 0.473, 0.6449], ["C", "2i", 0.4192, 0.7685, 0.9422], ["C", "2i", 0.4481, 0.7134, 0.5381], ["C", "2i", 0.4866, 0.7814, 0.2103], ["H", "2i", 0.0222, 0.5881, 0.0744], ["H", "2i", 0.0848, 0.4626, 0.1996], ["H", "2i", 0.1419, 0.3761, 0.0968], ["H", "2i", 0.2781, 0.1345, 0.8189], ["H", "2i", 0.32, 0.7081, 0.9754], ["H", "2i", 0.3661, 0.8945, 0.9392], ["H", "2i", 0.386, 0.8737, 0.154], ["H", "2i", 0.4531, 0.2896, 0.0127], ["S", "2i", 0.0654, 0.1621, 0.2861], ["S", "2i", 0.1127, 0.7018, 0.507], ["S", "2i", 0.1807, 0.556, 0.8699], ["S", "2i", 0.2068, 0.9993, 0.66], ["S", "2i", 0.2123, 0.3773, 0.6797], ["S", "2i", 0.3407, 0.329, 0.4183], ["S", "2i", 0.3485, 0.8989, 0.447], ["S", "2i", 0.4228, 0.6227, 0.2863], ["S", "2i", 0.4845, 0.7472, 0.8174], ["Cl", "2i", 0.0577, 0.8318, 0.1603], ["Cl", "2i", 0.1858, 0.128, 0.0284]], "relaxed_in": "r²SCAN+rVV10", "starting_structure": "a measured one from the Crystallography Open Database"}, "values": {"mean_charges_e": {"Cu": 0.96, "C": -0.27, "H": 0.11, "S": 0.32, "Cl": -0.64}, "charges_of_unlike_sites_e": {"C1": -0.34, "C2": -0.18, "C3": -0.35, "C4": -0.35, "C5": -0.27, "C6": -0.1, "C7": -0.21, "C8": -0.39, "C9": -0.15, "C10": -0.46, "C11": -0.21, "H1": 0.13, "H2": 0.07, "H3": 0.08, "H4": 0.18, "H5": 0.07, "H6": 0.08, "H7": 0.2, "H8": 0.08, "S1": 0.42, "S2": 0.34, "S3": 0.26, "S4": 0.41, "S5": 0.38, "S6": 0.11, "S7": 0.35, "S8": 0.49, "S9": 0.17}, "mean_basin_volumes_Å3": {"Cu": 13.1, "C": 10.4, "H": 5.7, "S": 24.0, "Cl": 30.4}}, "ground_state": {"method": "r²SCAN+rVV10", "program": "our DFT code", "energy_above_hull_meV_per_atom": 200, "magnetic_order": "ferromagnetic", "kind_of_order_is_decided_in_this_method": false}, "notes_on_the_results": {"notes": ["The remaining notes are on the crystal's structure and ground state.", "The magnetic order is undecided, since the lowest states are too close to rank with confidence. The spins lie 7.7 Å or more apart and hardly couple, so they would be paramagnetic at all but the lowest temperatures."]}, "run_times": {"this_property": ["Our DFT code, r²SCAN+rVV10 single point with Bader charges (61 atoms, 64 k-points, spin-polarised): 6.8 min on 16 vCPUs (Intel Xeon)."]}}